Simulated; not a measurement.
{"formula": "LaGaO3", "space_group": "R-3c", "property": "point defect", "of": {"defect": "N on O's site"}, "method": {"name": "r²SCAN supercell at one k-point, searched from several starting structures in PBEsol, relaxed in VASP, given its energies by single points in our DFT code, corrected for its size, and set against HSE06's band edges", "program": "VASP 6.6.1 for the supercells' structures, with our DFT code for their energies, our DFT code for the band edges and the permittivity, and pydefect 0.10.1 for the correction", "known_error": "Twenty-four acceptors' levels were 0.26 eV from measured ones on average, and mostly too deep; formation energies were 0.5 eV off for Schottky and Frenkel pairs, nearly all in halides, and a like calculation of neutral oxygen vacancies was 0.8 eV off. All those tests but the oxygen vacancies' had VASP's energies for the supercells, and not our DFT code's. The cells weren't relaxed again in our DFT code, which would usually change the energies only slightly. A capture's relaxation and emission peak are more sensitive to that."}, "notes": ["Charges from +3 to −1 were calculated, in a supercell of 60 atoms whose images lie 9.5 Å apart. There, at one mean-value k-point, away from Γ, VASP relaxed 15 defect structures with PBEsol, and then, with r²SCAN, the best at each charge that the defect held. A relaxation stops, often at its first step in the second functional, once it is predicted to gain under 4 meV more in the first or 8 meV in the second, and that gain is counted. One that runs out of steps may have up to 50 meV left. The size correction (after Kumagai and Oba) uses a static permittivity of 25 to 42 by axis.", "No charge more positive than +3 was calculated, though it may reach one, so a level may be missing, and the formation energy too high. Only the nearest neighbours are listed, so longer bonds may be left out. HSE06 often makes so wide a gap too narrow, by a few tenths of an eV or, in the widest, by over 2 eV, so levels may lie further from one edge or both than is given, and one just inside the true gap may be missed. The edges' error also passes into the formation energies of charged states, and of those with a shallow or localised carrier.", "The remaining notes are on the crystal's structure and ground state.", "The gap in r²SCAN is typically 20 to 30% too narrow, by our tests."], "caution": "Some of these results are doubtful; see the notes after them.", "structure": {"cell": {"a": 5.531, "c": 13.351}, "sites": [["La", "6a", 0, 0, 0.25], ["Ga", "6b", 0, 0, 0], ["O", "18e", 0.4389, 0, 0.25]], "relaxed_in": "r²SCAN", "starting_structure": "a calculated one from the Materials Project"}, "values": {"host_band_gap_eV": 5.47, "stable_charges": null, "transition_levels": [{"charges": "+3/+1", "above_valence_band_eV": null, "below_conduction_band_eV": null}, {"charges": "+1/0", "above_valence_band_eV": null, "below_conduction_band_eV": null}, {"charges": "0/-1", "above_valence_band_eV": 1.94, "below_conduction_band_eV": 3.53}], "formation_energy_with_fermi_level_at_valence_band_top_eV": {"+3": null, "+2": 0.04, "+1": null, "0": 2.88, "-1": 4.82}, "formation_energy_with_fermi_level_in_mid_gap_eV": 2.08, "growth_for_these_energies": {"favours_the_defect": "most", "chemical_potentials_from_elements_at_0_K_eV": {"N": -1.03, "O": -3.48}, "in_equilibrium_with": ["N₂ gas at 1000 K and 1 bar", "solid La₄Ga₂O₉ from the Materials Project", "solid GaN from the Materials Project"]}, "unpaired_electrons": {"+3": null, "+1": 0, "0": 1, "-1": 0}, "capture_of_a_carrier": {"charge_before": 0, "captures": "electron", "zero_phonon_line_eV": 3.53, "relaxation_energy_eV": null, "mean_phonon_energy_meV": null, "huang_rhys_factor": null, "classical_barrier_to_nonradiative_capture_eV": null, "emission_peak_if_radiative_eV": null, "emission_width_at_300_K_eV": null}}, "ground_state": {"method": "r²SCAN", "program": "our DFT code", "energy_above_hull_meV_per_atom": 0, "magnetic_order": "none"}, "notes_on_the_results": {"notes": ["Aligned by the mean electrostatic potential, HSE06's valence-band top lies 0.75 eV below r²SCAN's, and its conduction-band bottom 0.28 eV above r²SCAN's, whose gap is 4.44 eV with the supercell's settings. Unless it is said below, a deep level stays put while those edges move, so its depth changes by that edge's shift.", "The formation energies and levels are from single points in our DFT code with r²SCAN, at the same k-point, on the structures that VASP relaxed: the perfect cell's and the defect's at charges of +3, +2, +1, 0 and −1. The elements' energies are our DFT code's too, as the chemical potentials are. The structures, the spins, the orbitals that decide which states count and the relaxation that follows a capture are VASP's. So are r²SCAN's own gap and band edges above.", "At a charge of −1, it has 2 Ga at 1.93 Å and 3 La at 2.40 to 2.71 Å, where O had 2 Ga at 1.98 Å and 3 La at 2.43 to 2.76 Å. At a charge of 0, with one unpaired electron and 69% of the atoms' spin on one N, it has 2 Ga at 1.98 Å and 3 La at 2.50 to 2.77 Å, where O had 2 Ga at 1.98 Å and 3 La at 2.43 to 2.76 Å. At a charge of +3, it has 2 O at 1.44 to 1.53 Å, 1 Ga at 1.90 Å and 1 La at 2.49 Å, where O had 2 Ga at 1.98 Å and 3 La at 2.43 to 2.76 Å (of which 2 La are now 2.70 to 3.96 Å away and 1 Ga is now 3.29 Å away), and lies 1.4 Å off the site.", "At a charge of +1 it or the atoms near it can rearrange, but the best such structure that was found misses being stable by 0.23 eV where it comes nearest: it has 1 O at 1.60 Å, 2 Ga at 2.02 Å and 2 La at 2.62 to 2.68 Å, where O had 2 Ga at 1.98 Å and 3 La at 2.43 to 2.76 Å (of which 1 La is now 2.97 Å away), and lies 0.3 Å off the site, and one O atom has moved 1.0 Å towards the defect's site.", "At a charge of 0 the defect can capture an electron from the conduction-band bottom, which frees 3.53 eV. The energy that the atoms then give to phonons is too sensitive to the small forces that were left on the initial structure, so it isn't given, and nor is what follows from it. Any error in HSE06's gap passes into these energies.", "Much of the conduction-band bottom lies on La, whose 4f levels r²SCAN misplaces, so the defect's levels are less sure than usual.", "The closed shell at a charge of +1 came out unstable beside a stable open one, from whose structure it wasn't started. So a lower form or spin of it may have been missed, and its energy and levels aren't settled.", "These numbers aren't settled, and are only for information. With the Fermi level at the valence-band top, the formation energy came out at 1.66 eV at a charge of +1.", "N₂ and O₂ are taken as no richer than at 1000 K and 1 bar, and all else is at 0 K. With the Fermi level near enough to the valence-band top, or less than 0.65 eV below the conduction-band bottom, its energy is below zero, so it would form until it had pushed the Fermi level back.", "Another form of this crystal is 1 meV per atom lower, so this one may be unstable to a distortion that this supercell can't hold.", "With two or more holes, this defect may have a lower structure than the search found, since the atoms around it can then bond or move in more ways than were tried. So the values that this is likeliest to change aren't given, and the others are for the structures that were found."]}, "run_times": {"this_property": ["Our DFT code, r²SCAN single point, 7 runs: from 5 s (10 atoms, 80 k-points) to 1.9 min (60 atoms, 1 k-point, spin-polarised) on 4 vCPUs, summing to 4.5 min.", "Our DFT code, HSE06 single point with band energies (10 atoms, 50 k-points, bands at 1 k-point): 29 s on 16 vCPUs (AMD EPYC).", "Our DFT code, r²SCAN single point with band energies (10 atoms, 243 k-points, bands at 4 k-points): 6 s on 4 vCPUs (AMD EPYC).", "Our DFT code, r²SCAN DFPT Γ-point phonons, permittivity and Born charges with their ground state (10 atoms, 80 k-points, further k-points of its own for the field's response): 20 s on 16 vCPUs (AMD EPYC).", "pydefect, finite-size charge corrections, 18 runs: 2 to 3 s each on 4 vCPUs (AMD EPYC), summing to 44 s.", "Its runs, timed or not, include those on the perfect crystal, and any on an element, but not those behind its hull of competing phases."]}}